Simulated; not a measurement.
{"formula": "PbAtF", "space_group": "P4/nmm", "property": "refractive index and optical absorption", "method": {"name": "r²SCAN with spin–orbit coupling, by independent particles, with the shift that would give HSE06's gap without the coupling, and without excitons, local fields or phonons", "program": "dft", "known_error": "In our tests it missed 15 measured gaps of compounds of Tl, Pb or Bi by 0.4 eV on average, mostly too low, and eight refractive indices were 4% too high."}, "notes": ["Each transition is smeared by 0.1 eV, which limits how well an onset is placed.", "Local fields would lower the index and the absorption most for light polarised perpendicular to its layers. In our tests on four layered semiconductors, that index less the one within the layers was 0.2 to 0.6 too high, so a large birefringence may be half the real one, and a small one many times too small or of the wrong sign.", "In our tests on five halides of Tl or Pb, HSE06's gap with the coupling was 0.4 to 1.0 eV narrower than the measured one.", "The remaining notes are on the crystal's structure and ground state.", "Nearly all the compounds of At from which the hull is built are copies of like elements' compounds, so a missing competing phase is likelier than usual.", "Spin–orbit coupling, left out unless a result names it, is strong in At. In our r²SCAN tests it raised four astatides' formation energies by 0.2 eV per At atom, lowered KAtF₄'s by as much, and narrowed the astatides' gaps by up to 0.9 eV.", "The ground state's two gaps alone don't show whether spin–orbit coupling has inverted the bands.", "Without spin–orbit coupling, the gap in r²SCAN+rVV10 of a compound of Pb, Bi or Po can be far wider than the real one, as it is in PbTe and Bi₂Te₃.", "With spin–orbit coupling a gap in r²SCAN+rVV10 is usually too narrow, unless the bands are inverted, so it needn't be nearer the real one than the gap without."], "caution": "Some of these results are doubtful; see the notes after them.", "structure": {"origin_choice": 2, "cell": {"a": 4.235, "c": 9.306}, "sites": [["Pb", "2c", 0.25, 0.25, 0.1527], ["At", "2c", 0.25, 0.25, 0.6668], ["F", "2a", 0.75, 0.25, 0]], "relaxed_in": "r²SCAN+rVV10", "starting_structure": "a guess, made by putting other elements into another crystal's structure, with its cell estimated from like compounds, by learned potentials and a fit to DFT's volumes"}, "values": {"refractive_index_at_long_wavelengths": 2.72, "electronic_permittivity": 7.37, "refractive_index_at_589_nm": 3.23, "refractive_index_at_589_nm_by_polarisation": {"across c": 3.47, "along c": 2.67}, "birefringence_at_long_wavelengths": 0.459, "birefringence_at_589_nm": 0.805, "abbe_number": null, "onset_of_direct_absorption_at_1_per_μm_eV": 1.8, "onset_above_band_gap_eV": 0.43, "onset_of_direct_absorption_at_10_per_μm_eV": 2.59, "direct_absorption_at_589_nm_per_μm": 3.4, "efficiency_of_an_ideal_solar_cell_0.5_μm_thick_by_direct_absorption_percent": 21.3}, "ground_state": {"method": "r²SCAN+rVV10", "program": "dft", "energy_above_hull_meV_per_atom": 1, "magnetic_order": "none"}, "notes_on_the_results": {"notes": ["Every transition is moved up by 0.37 eV, which without the coupling would make the least direct gap 2.24 eV, as in HSE06. The coupling narrows r²SCAN's least direct gap by 0.87 eV, to 1.00 eV, which the shift makes 1.37 eV. It narrows r²SCAN's band gap by 0.87 eV, and the same change turns the 2.24 eV in HSE06 into 1.37 eV.", "Direct absorption that is under 1 per μm, but can still matter in a thick piece, begins at the least direct gap of 1.37 eV.", "Some polarisation reaches 1 per μm at 1.76 eV, and at 2.10 eV all of them do, a spread of 0.34 eV. By axis, it is first reached at 1.76 eV across c and 2.10 eV along c.", "Up to 8 eV, the mean ε₂, smoothed by 0.1 eV, has peaks of 13 at 3.0 eV, 6.6 at 4.5 eV and 7.5 at 5.8 eV.", "Light of 589 nm lies above the direct gap, so the index there is the real part of a complex one, which we haven't tested and which can change fast with the wavelength. The mean index rises by 0.5400 from 656 to 486 nm, for an Abbe number of 4.1, which doesn't count, since the crystal absorbs at or near those wavelengths.", "Sunlight (AM1.5G) offers 34.2 mA/cm² above the band gap of 1.37 eV, of which a film 500 nm thick on a mirror, with no reflection at its front, absorbs 21.9. With only the radiative loss of a perfect absorber with that gap, a film's efficiency would be 21.3%.", "Without the coupling, by the same functional and shift, absorption would reach 1 per μm at 2.90 eV, which is 0.66 eV above its band gap of 2.24 eV; the spread between polarisations would be 0.16 eV; the index at 589 nm would be 2.69; a film's efficiency would be 5.2%."]}, "run_times": {"this_property": ["r²SCAN single point, 2 runs (6 atoms): 6 s (64 k-points) and 13 s (256 k-points) on 4 vCPUs (Intel Xeon).", "r²SCAN single point with band energies, 3 runs (6 atoms, 64 k-points): from 7 s (bands at 10 k-points) to 13 s (bands at 58 k-points) on 4 vCPUs (Intel Xeon), summing to 28 s.", "HSE06 single point with band energies (6 atoms, 64 k-points, bands at 1 k-point): 14 s on 16 vCPUs (AMD EPYC).", "r²SCAN+SOC single point with band energies (6 atoms, 64 k-points, with a search for the band edges over many further k-points): 74 s on 16 vCPUs (Intel Xeon).", "r²SCAN+SOC single point with independent-particle optics (6 atoms, 216 k-points, 13,824-point k-mesh for the optics, 62 empty bands): 38 min on 32 vCPUs (Intel Xeon).", "r²SCAN single point with independent-particle optics (6 atoms, 216 k-points, 13,824-point k-mesh for the optics, 31 empty bands): 4.5 min on 16 vCPUs (Intel Xeon).", "r²SCAN single point with independent-particle optics (6 atoms, 100 k-points, 31 empty bands, k·p interpolation between the k-points): 2.2 min on 4 vCPUs (Intel Xeon).", "Together these used 22 vCPU-hours."]}}